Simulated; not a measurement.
{"formula": "Mg3ZnTe4", "space_group": "P-43m", "property": "relaxed structure and formation energy", "method": {"name": "r²SCAN+rVV10", "program": "dft", "known_error": "On compounds with a large volume per atom in our tests, it missed measured formation enthalpies by 0.06 eV per atom and volumes by 1.7% on average. Its competing phases and elements may have used one too. Put on one zero, their energies agreed within 0.13 meV per atom in nine of ten, but about one magnetic run in fifty ended in another state."}, "notes": ["A learned potential took the relaxation's first steps, and DFT finished it. No distortion of lower symmetry was looked for, except any that an order of spins or orbitals brings, so the crystal may be unstable against one.", "The values with spin–orbit coupling rest on a further run, with no atom moved. All the others leave it out.", "The hull is built from a list of measured and predicted phases of these elements, in the same method. Most of those were relaxed by a learned potential and then loosely by DFT, which in a few left the potential's cell as it was.", "The formation energy is relative to hcp Mg, hcp Zn and trigonal Te.", "Our list of phases has no other structure of this formula, so none was compared.", "The gap in r²SCAN+rVV10 is typically 20 to 30% too narrow, by our tests.", "With spin–orbit coupling a gap in r²SCAN+rVV10 is usually too narrow, so it needn't be nearer the real one than the gap without."], "values": {"formation_energy_eV_per_atom": -0.89, "energy_above_hull_meV_per_atom": 15, "cohesive_energy_eV_per_atom": 3.03, "band_gap_eV": 2.41, "gap_is_direct": false, "least_direct_gap_eV": 2.42, "density_g_per_cm3": 4.2, "volume_Å3_per_atom": 32.04, "magnetic_order": "none", "formation_energy_with_spin_orbit_eV_per_atom": -0.881, "band_gap_with_spin_orbit_eV": 2.15, "least_direct_gap_with_spin_orbit_eV": 2.16, "dimensions_of_bonding": 3, "is_polar": false, "nearest_neighbours_Å": {"Zn–Te": 2.66, "Mg–Te": 2.78}, "neighbours": {"Mg": "4 Te at 2.78 Å [MgTe₄ tetrahedron]", "Zn": "4 Te at 2.66 Å [ZnTe₄ tetrahedron]", "Te": "1 Zn at 2.66 Å and 3 Mg at 2.78 Å"}, "lowest_mixture_of_other_formulas": [{"formula": "MgTe", "space_group": "P6_3mc", "share_of_atoms": 0.75, "formation_energy_eV_per_atom": -1.029, "structure_is_from": "the Materials Project"}, {"formula": "ZnTe", "space_group": "F-43m", "share_of_atoms": 0.25, "formation_energy_eV_per_atom": -0.534, "structure_is_from": "the Materials Project"}], "energy_above_that_mixture_meV_per_atom": 15}, "structure": {"cell": {"a": 6.352}, "sites": [["Mg", "3c", 0, 0.5, 0.5], ["Zn", "1a", 0, 0, 0], ["Te", "4e", 0.2421, 0.2421, 0.2421]], "relaxed_in": "r²SCAN+rVV10", "before_relaxation": {"source": "a calculated one from the Alexandria database", "space_group": "P-43m", "cell": {"a": 6.43}, "sites": [["Mg", "3c", 0, 0.5, 0.5], ["Zn", "1a", 0, 0, 0], ["Te", "4e", 0.2428, 0.2428, 0.2428]]}}, "notes_on_the_results": {"notes": ["Through its 4 Te, Mg shares corners with 8 Mg (Mg–Te–Mg 108°) and 4 Zn. Through its 4 Te, Zn shares corners with 12 Mg.", "The relaxed crystal is itself among the listed phases, one from Alexandria.", "No moments survive from a start with parallel spins.", "The band gap is indirect, from Γ to R. The least direct gap lies at Γ."]}, "run_times": {"relaxation_and_ground_state": ["The learned potential PET-MAD, first guess at the structure, which DFT may not use (8 atoms): 7 s on 4 vCPUs (AMD EPYC).", "r²SCAN+rVV10 single point, 3 runs (8 atoms): from 4 s (3×3×3 k-mesh) to 11 s (32 k-points, spin-polarised) on 4 vCPUs, summing to 24 s.", "r²SCAN+rVV10 relaxation (8 atoms, 32 k-points, 5 steps): 9 s on 4 vCPUs (AMD EPYC 9R45).", "r²SCAN+rVV10 single point with band energies, 2 runs (8 atoms, 32 k-points): 6 s (bands at 4 k-points) and 7 s (bands at 19 k-points) on 4 vCPUs (Intel Xeon 6975P-C).", "r²SCAN+rVV10+SOC single point with band energies, 2 runs (8 atoms, 3×3×3 k-mesh): 10 s (with a search for the band edges over many further k-points) and 22 s (bands at 8 k-points) on 4 vCPUs.", "Together these used 5.7 vCPU-minutes."]}}